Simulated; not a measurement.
{"formula": "Mg2FePtO6", "space_group": "R3", "property": "relaxed structure and formation energy", "method": {"name": "r²SCAN+U (U = 2.5 eV on Fe)", "program": "our DFT code", "known_error": "On oxides and halides with a U in our tests, it missed measured formation enthalpies by 0.03 eV per atom and volumes by 1% on average. Its competing phases and elements may have used any of our builds. Put on one zero, their energies agreed within 0.13 meV per atom in nine of ten, but about one magnetic run in fifty ended in another state."}, "notes": ["A learned potential took the relaxation's first steps, and DFT finished it. No distortion of lower symmetry was looked for, except any that an order of spins or orbitals brings, so the crystal may be unstable against one.", "The values with spin–orbit coupling rest on a further run, with no atom moved and the spins started along c. All the others leave it out. In our tests on six compounds, our DFT code and VASP differed by 0.01 eV per atom on average in the coupling's effect on the formation energy.", "The hull is built from a list of measured and predicted phases of these elements, in the same method. Most of those were relaxed by a learned potential and then loosely by DFT, which in a few left the potential's cell as it was.", "The energies of the metals with a U, and of O₂, F₂ and Cl₂, each have a shift that is fitted to measured formation enthalpies.", "The states at the Fermi level are averaged over about 0.1 eV.", "A label such as Mg1 counts that element's sites, in the structure's order.", "The formation energy is relative to hcp Mg, Fe's fitted energy, fcc Pt and O₂'s fitted energy.", "Our list of phases has no other structure of this formula, so none was compared.", "r²SCAN+U can choose the wrong magnetic order, or give one to a crystal that really has none."], "caution": "Some of these results are doubtful; see the notes after them.", "structure": {"cell": {"a": 5.125, "c": 13.794}, "sites": [["Mg", "3a", 0, 0, 0], ["Mg", "3a", 0, 0, 0.2838], ["Fe", "3a", 0, 0, 0.488], ["Pt", "3a", 0, 0, 0.7968], ["O", "9b", 0.0207, 0.6503, 0.0579], ["O", "9b", 0.0319, 0.3575, 0.5527]], "relaxed_in": "r²SCAN+U (U = 2.5 eV on Fe)", "before_relaxation": {"source": "a calculated one, made by putting other elements into a structure from the Materials Project or the Crystallography Open Database and relaxing it with the learned potential PET-OMat", "space_group": "R3", "cell": {"a": 5.183, "c": 13.99}, "sites": [["Mg", "3a", 0, 0, 0], ["Mg", "3a", 0, 0, 0.2836], ["Fe", "3a", 0, 0, 0.4881], ["Pt", "3a", 0, 0, 0.7973], ["O", "9b", 0.0183, 0.6475, 0.0582], ["O", "9b", 0.0335, 0.359, 0.5532]]}}, "values": {"formation_energy_eV_per_atom": -1.833, "energy_above_hull_meV_per_atom": 59, "band_gap_eV": 0.0, "states_at_fermi_level_per_eV_per_atom": 0.36, "unenhanced_sommerfeld_coefficient_mJ_per_K2_per_mol_of_atoms": 0.86, "density_g_per_cm3": 6.28, "volume_Å3_per_atom": 10.46, "magnetic_order": "ferromagnetic", "kind_of_order_is_decided_in_this_method": true, "net_moment_μB_per_formula_unit": 4.0, "formation_energy_with_spin_orbit_eV_per_atom": -1.847, "band_gap_with_spin_orbit_eV": 0.0, "states_at_fermi_level_with_spin_orbit_per_eV_per_atom": 0.42, "dimensions_of_bonding": 3, "is_polar": true, "nearest_neighbours_Å": {"Fe–O": 1.97, "Pt–O": 1.99, "Mg–O": 2.01}, "neighbours": {"Mg1": "6 O (3 at 2.01 and 3 at 2.22 Å) [MgO₆ octahedron, uneven bonds, angles 75 to 105°]", "Mg2": "6 O (3 at 2.02 and 3 at 2.15 Å) [MgO₆ octahedron, angles 78 to 102°]", "Fe": "6 O (3 at 1.97 and 3 at 2.05 Å) [FeO₆ octahedron, angles 82 to 101°]", "Pt": "6 O at 1.99 Å [PtO₆ octahedron, angles 84 to 97°]", "O1": "1 Pt at 1.99 Å, 2 Mg at 2.01 and 2.15 Å and 1 Fe at 2.05 Å", "O2": "1 Fe at 1.97 Å, 1 Pt at 1.99 Å and 2 Mg at 2.02 and 2.22 Å"}, "shortest_distances_of_other_pairs_Å": {"Mg–Pt": 2.8, "Mg–Fe": 2.82, "Fe–Pt": 2.98, "Mg–Mg": 3.04}, "lowest_mixture_of_other_formulas": [{"formula": "Mg2PtO4", "space_group": "C2", "share_of_atoms": 0.525, "formation_energy_eV_per_atom": -2.094, "structure_is_by_analogy": true}, {"formula": "MgFe2O4", "space_group": "P4_122", "share_of_atoms": 0.35, "formation_energy_eV_per_atom": -2.111, "structure_is_from": "the Materials Project"}, {"formula": "PtO2", "space_group": "Pnnm", "share_of_atoms": 0.075, "formation_energy_eV_per_atom": -0.724, "structure_is_from": "the Materials Project"}, {"formula": "O2", "share_of_atoms": 0.05}], "energy_above_that_mixture_meV_per_atom": 59}, "notes_on_the_results": {"notes": ["Through its 6 O, Mg1 shares a face with 1 Pt, edges with 3 Mg, and corners with 6 Fe and 3 Pt. Through its 6 O, Mg2 shares a face with 1 Fe, edges with 3 Mg, and corners with 3 Fe and 6 Pt. Through its 6 O, Fe shares a face with 1 Mg, edges with 3 Pt, and corners with 9 Mg. Through its 6 O, Pt shares a face with 1 Mg, edges with 3 Fe, and corners with 9 Mg.", "The Fe ions lie on a symmetry axis and, by a rough count from the net moment, may have their d level partly filled. Uniform strains that split it led to no clearly lower state, but no run started from a Jahn–Teller distortion that alternates from ion to ion. So r²SCAN+U could have missed a gap that needs such a distortion, or an order of the orbitals or charges.", "Occupations of the d shells' natural orbitals, out of 1 for each spin, with U = 2.5 eV on Fe: Fe, majority 1.00 × 3, 0.96 × 2 and minority 0.28 × 2, 0.09 × 3.", "The electrons with a U may settle in several states, and this is the lowest that a search found in this cell.", "The crystal comes out as a metal with its U, which suits insulators: a U favours moments, and an order of charges or orbitals that would open a gap can be missed."]}, "run_times": {"relaxation_and_ground_state": ["Our DFT code, r²SCAN+U single point, 12 runs (10 atoms, spin-polarised): from 7 s (4×4×4 k-mesh, light settings) to 38 s (98 k-points) on 4 vCPUs (AMD EPYC), summing to 3.8 min.", "Our DFT code, r²SCAN+U single point, 16 runs (spin-polarised): from 9 s (20 atoms, 196 k-points, light settings) to 91 s (40 atoms, 256 k-points) on 16 vCPUs, summing to 7.5 min.", "Our DFT code, r²SCAN+U search for the lowest filling of the orbitals, 3 runs (10 atoms, 3×3×3 k-mesh, spin-polarised, light settings): 8 to 85 s each on 4 vCPUs (AMD EPYC), summing to 1.7 min.", "Our DFT code, r²SCAN+U relaxation, 2 runs (spin-polarised): 14 s (10 atoms, 432 k-points, 5 steps) and 2.3 min (20 atoms, 512 k-points, 4 steps) on 16 vCPUs.", "Our DFT code, r²SCAN+U relaxation (10 atoms, 432 k-points, spin-polarised, 9 steps): 2.6 min on 16 vCPUs (AMD EPYC).", "Our DFT code, r²SCAN+U single point (10 atoms, 320 k-points, light settings): 19 s on 4 vCPUs (AMD EPYC).", "Our DFT code, r²SCAN+U single point with band energies, 2 runs (10 atoms, 1,024 k-points, spin-polarised): 18 s (bands at 53 k-points) and 47 s (bands at 391 k-points) on 16 vCPUs (AMD EPYC).", "Our DFT code, r²SCAN+U single point with density of states (10 atoms, 6×6×6 k-mesh, 12×12×12 k-mesh for the density of states, spin-polarised): 15 s on 16 vCPUs (AMD EPYC).", "Our DFT code, r²SCAN+U+SOC single point with density of states (10 atoms, 6×6×6 k-mesh, 12×12×12 k-mesh for the density of states): 2.4 min on 16 vCPUs (AMD EPYC).", "Together these used 4.8 vCPU-hours."]}}